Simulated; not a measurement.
{"formula": "BaTe4O9", "space_group": "C2/c", "property": "large polarons", "method": {"name": "r²SCAN, by Fröhlich's model and Feynman's solution of it, from the band masses, the Born charges and the vibrations at Γ", "program": "dft", "known_error": "In our tests on six simple semiconductors and halides, the electrons' coupling lay within 20% of the value that follows from measurements in five (listed by Devreese, arXiv:cond-mat/0004497) and was half of it in CuCl (whose measured phonon we took from memory), and holes, edges of d or f bands and compounds of Pb, Bi or Po weren't tested."}, "notes": ["Spin–orbit coupling is left out. Where an edge is made of the levels of Te, other than s levels, it can change that carrier's mass severalfold, and the other values change with the mass.", "Masses are in electron masses, at the polar phonons' energy from each band edge, and α is the Fröhlich coupling. The model leaves out short-range forces, which can trap a carrier whatever its α.", "Here k is in the reciprocal vectors of the cell that is given.", "The remaining notes are on the crystal's structure and ground state.", "The gap in r²SCAN is typically 20 to 30% too narrow, by our tests."], "structure": {"cell": {"a": 19.693, "b": 4.55, "c": 23.294, "beta": 113.13}, "sites": [["Ba", "8f", 0.2089, 0.2174, 0.1596], ["Te", "8f", 0.0398, 0.323, 0.6528], ["Te", "8f", 0.0831, 0.348, 0.5086], ["Te", "8f", 0.1129, 0.1727, 0.2813], ["Te", "8f", 0.197, 0.0159, 0.4498], ["O", "8f", 0.0064, 0.4975, 0.0566], ["O", "8f", 0.0602, 0.2833, 0.1822], ["O", "8f", 0.0906, 0.2145, 0.746], ["O", "8f", 0.1128, 0.2611, 0.4349], ["O", "8f", 0.1261, 0.2633, 0.6412], ["O", "8f", 0.1361, 0.311, 0.0321], ["O", "8f", 0.1672, 0.0651, 0.8607], ["O", "8f", 0.203, 0.2355, 0.2763], ["O", "8f", 0.2383, 0.1782, 0.551]], "relaxed_in": "r²SCAN", "starting_structure": "a measured one from the Crystallography Open Database"}, "values": {"electron_frohlich_coupling": 3.26, "electron_polaron_binding_meV": 166, "electron_polaron_mass_m_e": 3.1, "hole_frohlich_coupling": null, "hole_polaron_binding_meV": null, "hole_polaron_mass_m_e": null, "mean_longitudinal_polar_phonon_meV": 49}, "ground_state": {"method": "r²SCAN", "program": "dft", "energy_above_hull_meV_per_atom": 0, "magnetic_order": "none"}, "notes_on_the_results": {"notes": ["ε∞ is 4.07 and ε₀ is 18.0, and 1/ε∞ − 1/ε₀, as a mean over directions, is 0.184. The longitudinal polar modes that screen most lie between 17 and 96 meV. One mean stands for them only roughly.", "Electrons, at the zone-boundary point k = (1, 0, 0): the conductivity mass is 1.4, and α uses ⟨√m⟩² = 1.0. Summed over the polar modes, α is 3.26, and with a mean phonon of 49 meV the length √(ħ/2mω) is 8.8 Å. The polaron is bound by 166 meV, and its mass is 3.1. By direction and band, the masses run from about 0.44 to 1.6 or more, so one mass stands for them only roughly. Another valley at a point near k = (0, 0.4, 0), 0.06 eV further from the gap, is left out.", "Holes, at the zone-boundary point k = (0.5, 0.5, 0): the conductivity mass is 2.7, and α uses ⟨√m⟩² = 3.9. Summed over the polar modes, α is 6.34, and with a mean phonon of 50 meV the length √(ħ/2mω) is 4.4 Å. The polaron is bound by 357 meV, and its mass is 73. With the band's anisotropy, the coupling adds to the polaron's mass, to first order, as α = 9.93 would in a round band. By direction and band, the masses run from about 1.0 to 110 or more, so one mass stands for them only roughly. The polaron's binding and mass are unsure, since so strongly coupled a carrier may well trap itself and hop, which a large polaron's model doesn't describe. None of these numbers for the holes counts as a value, since in some directions their band turns back short of the energy at which its mass is fitted, so that the fitted masses jump from one direction to the next.", "Each band within 0.12 eV of an edge is calculated out to 0.4 Å⁻¹ from it, and interpolated smoothly between the calculated directions. The conductivity mass is from the carriers' mean squared speed in those bands, by Boltzmann's weights. Their kT is set to two fifths of the phonons' energy, so that a parabolic band's current would be carried at that energy.", "For the coupling and the range of masses, a band is taken as a parabola in each direction, which understates α and the polaron's mass where it flattens further out. Where it doesn't reach the phonons' energy, the parabola is fitted where it comes nearest to that, and is rough. In the coupling, a split-off band counts by its Boltzmann factor at 300 K, or is left out if it's over 0.04 eV away and flat in some direction. A polaron's mass is the conductivity mass times the factor that Feynman's whole solution gives for the ellipsoid that best fits its band."]}, "run_times": {"this_property": ["r²SCAN DFPT Γ-point phonons, permittivity and Born charges with their ground state (56 atoms, 12 k-points, further k-points of its own for the field's response): 5.2 min on 16 vCPUs (AMD EPYC).", "r²SCAN single point with band energies, 5 runs (56 atoms, 12 k-points): from 14 s (bands at 8 k-points) to 5.7 min (bands at 105 k-points) on 16 vCPUs, summing to 9.4 min.", "Together these used 3.9 vCPU-hours."]}}